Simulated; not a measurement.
{"formula": "Rb3NpF7", "space_group": "Cm", "property": "magnetic ordering temperature, exchange couplings and magnons", "method": {"name": "r²SCAN+U (U = 1 eV on Np) fit to collinear orders' energies, with a classical Monte Carlo", "program": "The DFT code and UppASD 6.0.2", "known_error": "Our tests had too few crystals with such spins to give its error."}, "notes": ["These values belong to the calculated collinear order, which may well not be the real one, and another order would have others.", "The couplings are from the energies of collinear orders, with the relaxed crystal held. 10 runs were made, in cells of up to 22 atoms. The k-meshes have 18 to 27 points.", "The remaining notes are on the crystal's structure and ground state.", "The ground state's moments on neptunium are the spins alone, without the orbital moments that spin–orbit coupling brings. The real moments on neptunium, and their order, may be quite different, or they may vanish.", "With spin–orbit coupling a gap in r²SCAN+U is usually too narrow, so it needn't be nearer the real one than the gap without.", "r²SCAN+U can choose the wrong magnetic order, or give one to a crystal that really has none."], "caution": "The crystal's structure or ground state is in some doubt; see the notes after the results.", "structure": {"cell": {"a": 9.065, "b": 8.587, "c": 7.352, "beta": 124.57}, "sites": [["Rb", "2a", 0, 0, 0], ["Rb", "4b", 0.0027, 0.2639, 0.5181], ["Np", "2a", 0.4589, 0, 0.9856], ["F", "2a", 0.1507, 0, 0.7645], ["F", "2a", 0.3639, 0, 0.2081], ["F", "2a", 0.6379, 0, 0.8695], ["F", "4b", 0.1319, 0.3194, 0.23], ["F", "4b", 0.3689, 0.214, 0.7758]], "relaxed_in": "r²SCAN+U (U = 1 eV on Np)", "starting_structure": "a calculated one from the Alexandria database"}, "values": {"curie_temperature_K": null}, "ground_state": {"method": "r²SCAN+U", "program": "dft", "energy_above_hull_meV_per_atom": 3, "magnetic_order": "ferromagnetic", "kind_of_order_is_decided_in_this_method": false}, "notes_on_the_results": {"notes": ["Because of the f moments of Np, none of the figures below is given as a value.", "They are fitted to E = −Σ J e·e over pairs of unit vectors, so a positive J favours parallel spins. There are 5 couplings, out to 8.6 Å, which take in those of longer bonds. They have as many terms as there are energies, so nothing tests the fit. The spins are Np 3.0 μB, by the orders' net moments. Spin–orbit coupling is left out, and the functional describes the f moments of Np badly, so what follows may be far from the truth.", "No coupling reaches 0.01 meV, so its spins are as good as free, and there are no values.", "The remaining notes are on the crystal's structure and ground state.", "The magnetic order is undecided, since the lowest states are too close to rank with confidence."]}, "run_times": {"this_property": ["r²SCAN+U single point, 4 runs (22 atoms, spin-polarised): from 1.9 min to 3.2 min (both of those: 24 k-points) on 4 vCPUs (Intel Xeon), summing to 10 min.", "r²SCAN+U single point, 6 runs (22 atoms, spin-polarised): from 19 s (3×3×3 k-mesh) to 50 s (24 k-points) on 16 vCPUs, summing to 3.2 min.", "Together these used 92 vCPU-minutes."]}}